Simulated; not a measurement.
{"formula": "CeH2I3", "space_group": "P-1", "property": "band gap", "method": {"name": "HSE06, without phonons or spin–orbit coupling", "program": "dft", "known_error": "We have no test on such magnets, and in our tests on 44 magnetic insulators of 3d metals HSE06 missed the measured gap by 0.7 eV on average."}, "notes": ["Spin–orbit coupling, which is left out, splits a partly filled f shell, and may change this gap markedly.", "Coordinates of k are in the reciprocal axes of the conventional cell.", "The remaining notes are on the crystal's structure and ground state.", "r²SCAN leaves the 4f electron of trivalent Ce at the Fermi level, which can make an insulator a metal. A partly filled 4f shell has several states in r²SCAN, and a calculation can end in one that is up to 0.1 eV per atom above the lowest.", "r²SCAN+rVV10 can choose the wrong magnetic order, or give one to a crystal that really has none."], "caution": "The crystal's structure or ground state is in some doubt; see the notes after the results.", "structure": {"cell": {"a": 7.413, "b": 8.093, "c": 7.836, "alpha": 110.22, "beta": 92.29, "gamma": 95.34}, "sites": [["Ce", "1a", 0, 0, 0], ["Ce", "1c", 0, 0.5, 0], ["H", "2i", 0.429, 0.3256, 0.4842], ["H", "2i", 0.4305, 0.304, 0.5693], ["I", "2i", 0.1554, 0.6718, 0.7231], ["I", "2i", 0.1804, 0.8633, 0.2913], ["I", "2i", 0.3291, 0.28, 0.0079]], "relaxed_in": "r²SCAN+rVV10", "starting_structure": "a calculated one from the Alexandria database"}, "values": {"band_gap_eV": 2.78, "gap_type": "direct", "valence_top_at": "zone-boundary point k = (0.5, 0, −0.5)", "conduction_bottom_at": "zone-boundary point k = (0.5, 0, −0.5)", "least_direct_gap_eV": 2.78, "band_gap_with_spin_orbit_eV": null}, "ground_state": {"method": "r²SCAN+rVV10", "program": "dft", "energy_above_hull_meV_per_atom": 75, "band_gap_eV": 0.96, "band_gap_with_spin_orbit_eV": 0.91, "magnetic_order": "ferromagnetic", "kind_of_order_is_decided_in_this_method": false}, "notes_on_the_results": {"notes": ["Both edges belong to the majority spin.", "HSE06 with spin–orbit coupling isn't set up here for magnets. The change that the coupling makes in r²SCAN+rVV10 would leave a gap of 2.73 eV, but what it does to this partly filled shell there needn't hold in HSE06.", "The remaining notes are on the crystal's structure and ground state.", "The magnetic order is undecided, since the lowest states are too close to rank with confidence."]}, "run_times": {"this_property": ["HSE06 single point with band energies (12 atoms, 18 k-points, bands at 7 k-points, spin-polarised): 8.2 min on 16 vCPUs (Intel Xeon)."]}}